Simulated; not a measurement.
{"step": "RuF5* + Al* → RuF4* + AlF*", "face": "Ru(0001)", "about": "Part of a network of reactions for the thermal atomic layer deposition of Ru on itself. The slab was cut from the crystal at rev-vdW-DF2's lattice (a = 2.711, c = 4.276 Å), and is 6.4 Å thick, with its lowest 50% of atoms held. In rev-vdW-DF2's tests of this slab with Cl, CO and an adatom, a finer k-mesh than the energies' moved an energy of adsorption by up to 0.01 eV (0.5%), a wider cell (where the site was the same) by 0.01 eV (0.6%), and more held layers by 0.07 eV (3.3%), where the percentages are of those energies' mean size.", "method": "Plane-wave PAW DFT in our DFT code. rev-vdW-DF2 made the structures and vibrations, from starts that learned potentials proposed, and r²SCAN+rVV10, optB88-vdW and RPBE are single points on those structures. optB88-vdW is close kin to rev-vdW-DF2, so their agreement shows little, and RPBE has no dispersion, so it binds large fragments too weakly. A star marks what is adsorbed. Each fragment is alone in its cell on a clean face, where a film that grows is crowded and rough. Energies are electronic, with no zero-point energy unless they say so. The slab is Ru64, with its lowest 32 atoms held, in a cell of 1.02 nm² by 22.5 Å, with a dipole correction. Its k-mesh is 2×2 shifted for structures and 3×3 shifted for energies, which are extrapolated from a Gaussian smearing of 0.2 eV. Each energy had a search for lower electronic states. rev-vdW-DF2's also tested for a magnet, and the other methods have spin only where it found one. Wavenumbers are with the slab held still, so by the reduced mass the stretch of a bond to one of its atoms is too low, by up to about half where that atom is much the lighter. Reactants and products are each at their lowest found, and apart, from runs that aren't among those timed here. For a metal complex that any cycle doses, a whole silane, H2, O2, O3 and N2O, that is only among the forms in which it lands from the gas. Atoms count as bonded within 1.22 times the sum of their covalent radii plus 0.1 Å, and hollows of different stacking aren't told apart.", "search": "The learned potential PET-MAD began 18 scans and 40 guesses with the bonds half made, and refined the lowest. Another learned potential climbed from 32 copies of the lowest tops. DFT tried 2 of the lowest paths, and a lower one may exist. Moves between sites and conformers are taken to be faster than the step. One calculator jumped between all these structures, which is the likely cause of any warning on its trajectory's energy.", "known_errors": ["Against 15 barriers of small molecules on Ru, Rh, Ir and NiAl, derived from measurements (three are those of functionals that match molecular beams, one of them RPBE), the mean absolute error was 0.41 eV (46% of the mean size) in rev-vdW-DF2, 0.50 (55%) in r²SCAN+rVV10, 0.35 (39%) in optB88-vdW and 0.16 (18%) in RPBE. On average rev-vdW-DF2 put the 7 from the gas 0.56 eV (77%) too low, the 5 splittings on the surface 0.29 eV (31%) too low and the 3 recombinations 0.28 eV (22%) too high. In rev-vdW-DF2, 29 differences between them of over 0.2 eV (0.87 on average) were 58% off, and 86% had the right sign. So rev-vdW-DF2 missed our pass mark (0.2 eV and 25%, with differences under 50% off and 85% right in sign). RPBE met it. Trends between faces are barely tested. No measured case had a halogen, a precursor or a large ligand, or was on Mo or a silicide.", "In all 26 whole reactions that were checked against tabulated enthalpies (of metal halides, carbonyls and RuO₄), all four methods put the way from the gaseous precursor to the film too far uphill, by a mean 1.6 to 1.9 eV a molecule (47% to 57% of the mean size). Their spread doesn't show this error, and how it's shared among the steps is unknown.", "A random 162 steps were searched again on PET-MAD alone, about three times as hard and from another seed. In rev-vdW-DF2 its top was over 0.1 eV lower (about 14% of a typical barrier) in 24, and that much higher in 11. Only 10 of the lower ones were converged saddles that lead to the products, and those were at most 0.5 eV lower.", "As a test of the program alone, VASP made r²SCAN+rVV10 single points on the same structures for 1099 steps of smaller fragments without spin. Its barriers differed from our DFT code's by a mean 0.004 eV (0.6% of their mean size), and by at most 0.03."], "outcome": "The top is a saddle that was converged on DFT's forces, with a negative curvature along its mode. DFT relaxations from its two sides gave the structures before and after it. Those could stop at 0.05 eV/Å, so either may be a shelf and no true minimum.", "top_above_the_reactants_eV": {"rev-vdW-DF2": 0.09, "r²SCAN+rVV10": 0.19, "optB88-vdW": 0.08, "RPBE": 0.15, "range": "0.11 eV, 86% of their mean size (0.11 eV without RPBE)"}, "reaction_energy_eV": {"rev-vdW-DF2": -1.99, "r²SCAN+rVV10": -2.01, "optB88-vdW": -2.08, "RPBE": -2.16, "range": "0.17 eV, 8% of their mean size (0.09 eV without RPBE)", "signs": "agree"}, "rates": {"about": "By transition-state theory, at kT/h over the highest in free energy of the top and the two sides, with no tunnelling, diffusion or count of equivalent paths. Where two fragments meet, a constant is per site, and is to be multiplied by both coverages. The adsorbate's atoms vibrate harmonically on a rigid slab, with imaginary modes and those under 50 cm⁻¹ raised to that, which understates the entropy of what is loosely bound.", "°C": [200, 300, 400], "forward": {"rev-vdW-DF2_zero_point_change_to_the_top_eV": -0.01, "rev-vdW-DF2_prefactor_over_the_top_at_300_°C_per_s": "3.4e+12", "log10_rate_constant_per_s": {"rev-vdW-DF2": [11.7, 11.8, 12.0], "r²SCAN+rVV10": [10.6, 11.0, 11.2], "optB88-vdW": [11.8, 12.0, 12.1], "RPBE": [11.1, 11.3, 11.5], "range": [1.2, 1.0, 0.9], "range_without_RPBE": [1.2, 1.0, 0.9]}}, "backward": {"rev-vdW-DF2_zero_point_change_to_the_top_eV": 0.02, "rev-vdW-DF2_prefactor_over_the_top_at_300_°C_per_s": "4.3e+11", "log10_rate_constant_per_s": {"rev-vdW-DF2": [-10.7, -6.8, -4.1], "r²SCAN+rVV10": [-11.9, -7.8, -5.0], "optB88-vdW": [-11.5, -7.5, -4.7], "RPBE": [-13.1, -8.8, -5.8], "range": [2.4, 2.0, 1.7], "range_without_RPBE": [1.2, 1.0, 0.9]}}}, "in_rev-vdW-DF2": {"apart": {"RuF5*": "Ru to 3 Ru; F to 1 Ru (×4)", "Al*": "Al to 3 Ru", "AlF*": "Al to 3 Ru", "RuF4*": "Ru to 1 Ru; F to 1 Ru (×4)"}, "along_the_path": {"before": {"eV_against_the_top_on_the_structures_mesh": -0.03, "parting_Ru1–F5_Å": 2.0, "forming_F5–Al7_Å": 3.59, "bonded": "Ru to 3 Ru; F to 1 Ru (×4); Al to 3 Ru"}, "top": {"eV_against_the_top_on_the_structures_mesh": 0.0, "parting_Ru1–F5_Å": 2.0, "forming_F5–Al7_Å": 3.26, "bonded": "Ru to 3 Ru; F to 1 Ru (×4); Al to 3 Ru"}, "after": {"eV_against_the_top_on_the_structures_mesh": -3.18, "parting_Ru1–F5_Å": 4.83, "forming_F5–Al7_Å": 1.67, "bonded": "Ru to 3 Ru; F to 3 Ru; F to 1 Ru (×2); Al to 3 Ru"}}, "at_the_top": {"bonds_to_the_slab_Å": {"Ru1–Ru(s)": [2.54, 2.55, 2.89], "F3–Ru(s)": [2.13], "F4–Ru(s)": [2.11], "F5–Ru(s)": [2.15], "F6–Ru(s)": [2.11], "Al7–Ru(s)": [2.42, 2.46, 2.88]}, "own_bonds_Å": {"Ru1–F2": 1.89, "Ru1–F3": 2.01, "Ru1–F4": 2.01, "Ru1–F5": 2.0, "Ru1–F6": 2.07}, "bader_charge_e": -0.5, "bader_charges_e": {"Ru1": 1.43, "F2": -0.54, "F3": -0.6, "F4": -0.59, "F5": -0.61, "F6": -0.61, "Al7": 1.02}, "work_function_eV": {"clean": 5.3, "with_it": 5.98}, "d_band_centre_of_the_bonded_atoms_when_clean_eV": -1.46, "largest_move_of_a_slab_atom_Å": 0.14, "wavenumbers_cm-1": "47i 56 68 80 134 140 163 184 187 197 215 285 290 315 321 356 379 454 458 488 593", "structure_Å": "Ru1 0.00 0.00 2.09; F2 0.18 0.09 3.97; F3 -0.93 1.78 2.09; F4 -1.75 -1.00 2.19; F5 1.03 -1.71 2.11; F6 1.80 1.02 2.08; Al7 3.68 -3.61 1.95; Ru(s) -1.79 -1.06 0.08; Ru(s) 1.04 -1.11 0.05; Ru(s) -0.42 1.44 0.05; Ru(s) 2.30 1.30 0.05; Ru(s) 5.11 -3.38 0.01; Ru(s) 2.23 -3.43 -0.02; Ru(s) 3.65 -5.72 0.00"}}, "notes": ["Past the top further bonds part, to give AlF2* + RuF2* + F*, so the path doesn't end at the equation's products, and any backward rate follows only from detailed balance."], "run_times": ["a search for a fragment's poses with the learned potential PET-MAD (70 atoms): 633 s on 16 vCPUs (AMD EPYC).", "a search for a step's saddles with the learned potential PET-MAD (71 atoms): 1,067 s on 16 vCPUs (AMD EPYC).", "rev-vdW-DF2 search for a saddle and its ends in our DFT code, with the learned potential PET-MAD choosing the steps (71 atoms): 2,451 s on 16 vCPUs (Intel Xeon).", "rev-vdW-DF2 relaxation of a slab in our DFT code (64 atoms): 29 s on 16 vCPUs (AMD EPYC).", "rev-vdW-DF2 single point on a slab in our DFT code, with a search for lower electronic states, 3 runs (64 to 71 atoms): 16 to 519 s each on 16 vCPUs (AMD EPYC, Intel Xeon).", "r²SCAN+rVV10 single point on a slab in our DFT code, with a search for lower electronic states, 2 runs (64 to 71 atoms): 130 to 344 s each on 16 vCPUs (AMD EPYC, Intel Xeon).", "optB88-vdW single point on a slab in our DFT code, with a search for lower electronic states, 2 runs (64 to 71 atoms): 32 to 69 s each on 16 vCPUs (AMD EPYC, Intel Xeon).", "RPBE single point on a slab in our DFT code, with a search for lower electronic states, 2 runs (64 to 71 atoms): 24 to 36 s each on 16 vCPUs (AMD EPYC).", "searches for saddles and their ends with a learned potential, and not DFT (71 atoms): 18 s on one shared H100.", "rev-vdW-DF2 force constants of an adsorbate by finite differences in our DFT code, 2 runs (71 atoms): 291 to 663 s each on 16 vCPUs (AMD EPYC, Intel Xeon)."]}